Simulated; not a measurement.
{"formula": "YFeC2", "space_group": "Cc", "property": "magnetocrystalline anisotropy and orbital moments", "method": {"name": "r²SCAN with spin–orbit coupling, in the projected form, by second variation, summed by tetrahedra, without the spins' canting", "program": "dft", "known_error": "On 20 ferromagnetic metals in our tests, given their measured structures and orders, it had the measured easy direction for 16 and the anisotropy constant within a factor of two for 10, but another order can reverse its sign. r²SCAN has no unique form for spins that can tilt. On 60 random magnets with small cells, in the DFT code but with smearing, older PAW data and coarser k-meshes, the spin–orbit part in its multicollinear form, which we trust less, differed from the projected form's by a median of 21%, and had the other sign for 6."}, "notes": ["The anisotropy is for 0 K, and includes the dipolar energy. We haven't tested the orbital moments against measurements.", "The remaining notes are on the crystal's structure and ground state.", "r²SCAN puts the magnetic metals Cr, Fe and Co too low in energy beside many of their compounds, so one that has been made can seem unstable, most of all where that element is among its competing phases.", "r²SCAN can give a metal moments that are too large, or that the real one lacks, and can choose the wrong order."], "values": {"anisotropy_constant_MJ_per_m3": 0.19, "anisotropy_energy_meV_per_magnetic_atom": 0.059, "easy_axis": "[1 0 −0.30]", "hard_axis": "[0.81 0 1]", "direction_is_clear_of_the_k_point_error": true, "orbital_moments_μB": {"spins along [1 0 −0.30]": {"Y": -0.002, "Fe": 0.03}, "spins along b": {"Y": -0.003, "Fe": 0.032}}}, "structure": {"cell": {"a": 5.218, "b": 5.221, "c": 7.378, "beta": 101.25}, "sites": [["Y", "4a", 0, 0.0734, 0], ["Fe", "4a", 0.0432, 0.4407, 0.7063], ["C", "4a", 0.3185, 0.1917, 0.7846], ["C", "4a", 0.4727, 0.073, 0.9406]], "relaxed_in": "r²SCAN", "starting_structure": "a calculated one from the Alexandria database"}, "ground_state": {"method": "r²SCAN", "program": "dft", "energy_above_hull_meV_per_atom": 23, "magnetic_order": "antiferromagnetic"}, "notes_on_the_results": {"notes": ["In the calculated order, spins are parallel out to 3.69 Å, and opposed in all of the Fe–Fe pairs at 3.74 Å and in all at 4.54 Å. The real crystal's pattern can be another.", "Spin–orbit coupling is added to the collinear state by second variation. In r²SCAN the spin moments within atomic spheres are Fe ±1.54 μB.", "The easiest direction is [1 0 −0.30]. Spins along b cost 0.059 meV per magnetic atom more, and along [0.81 0 1], the hardest, 0.077. The barrier between the first two is K = 0.191 MJ/m³, to within about 0.023 from the k-points and how they are summed.", "In meV per magnetic atom, the energy along b less that along [1 0 −0.30] is made of +0.059 from spin–orbit coupling in second variation with smearing, +0.002 from removing the smearing and −0.002 from the dipolar fields between the atoms (without a sample's shape). Half the change in each element's spin–orbit energy is Y +0.001, Fe +0.057, C +0.000. That splits what two elements cause together equally between them, and would add up to the first part if second order were exact.", "Orbital moments are means over a site's atoms, projected on orthogonalised (Löwdin) atomic orbitals, in second variation, and positive where parallel to the atom's spin.", "The dipolar part is summed over the spin density of the run without spin–orbit coupling. It leaves out each atom's field on itself, taking an atom to be all the points that lie nearest to it.", "In its projected form, r²SCAN sees the spin density only along the direction that is being tested, so a tilt of the spins away from that direction has no exchange field. Symmetry lets the spins cant when they lie along some of these directions. The projected form leaves out the energy of that canting, which can exceed the whole anisotropy, and reverse its sign.", "The finest k-mesh has 3,200 points. The directions' energies are summed on it by tetrahedra, which have no smearing but converge more slowly with the k-mesh. The density, the spin and orbital moments and the elements' shares have a Gaussian smearing of 0.1 eV. The PAW data and the cutoff, of 561 eV, are the defaults of the DFT code."]}, "run_times": {"this_property": ["r²SCAN single point (8 atoms, 400 k-points, spin-polarised): 39 s on 8 vCPUs (Intel Xeon).", "NumPy and SciPy, dipolar sum over the spin density: 2 s on 8 vCPUs (Intel Xeon).", "r²SCAN single point with force-theorem magnetic anisotropy, continued from the converged state (8 atoms, 400 k-points, 3,200-point k-mesh for the non-self-consistent bands, spin-polarised): 6.4 min on 8 vCPUs (Intel Xeon).", "Together these used 57 vCPU-minutes."]}}